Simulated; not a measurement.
{"formula": "CaAg5F8", "space_group": "I-4", "property": "effective masses", "method": {"name": "r²SCAN without spin–orbit coupling or phonons, as the bare bands' conductivity masses, averaged over each edge's carriers at 300 K", "program": "The DFT code and BoltzTraP2 26.3.1"}, "notes": ["A carrier's mass is the harmonic mean over directions.", "The distance to the next band is the least at one k-point, among the states within 0.1 eV of the edge.", "A density-of-states mass is that of one band with both spins which would hold as many carriers.", "The moments are held in their order, which a real crystal may have lost at 300 K. Another order, even of nearly the same energy, can halve or double a heavy mass.", "Values are capped at 50 mₑ. A heavier mass is only rough, and the interpolation's noise can make it far too light.", "Coordinates of k are in the reciprocal axes of the conventional cell.", "The remaining notes are on the crystal's structure and ground state.", "r²SCAN can choose the wrong magnetic order, or give one to a crystal that really has none."], "caution": "Some of these results are doubtful; see the notes after them.", "structure": {"cell": {"a": 6.947, "c": 7.835}, "sites": [["Ag", "2a", 0, 0, 0], ["Ag", "8g", 0.0818, 0.2582, 0.6423], ["Ca", "2c", 0, 0.5, 0.25], ["F", "8g", 0.0436, 0.3045, 0.9871], ["F", "8g", 0.0668, 0.1935, 0.3204]], "relaxed_in": "r²SCAN", "starting_structure": "a calculated one from the Alexandria database"}, "values": {"electron_mass_mₑ": 10, "electron_masses_by_direction_mₑ": {"in the ab plane": 7.8, "along c": 29}, "electron_density_of_states_mass_mₑ": 9.8, "effective_density_of_conduction_states_at_300_K_per_cm3": 7.7e+20, "conduction_bottom_at": "zone-boundary point k = (0, 0, 1)", "distance_to_the_next_conduction_band_of_its_spin_eV": 1.12, "distance_to_the_conduction_bottom_of_the_other_spin_eV": 1.17, "hole_mass_mₑ": 10, "hole_masses_by_direction_mₑ": {"in the ab plane": 7.2, "along c": "over 50"}, "hole_density_of_states_mass_mₑ": 7.7, "effective_density_of_valence_states_at_300_K_per_cm3": 5.4e+20, "valence_top_at": "Γ", "distance_to_the_next_valence_band_of_its_spin_eV": 0.02, "distance_to_the_valence_top_of_the_other_spin_eV": 0.07}, "ground_state": {"method": "r²SCAN", "program": "dft", "energy_above_hull_meV_per_atom": 20, "magnetic_order": "ferromagnetic", "kind_of_order_is_decided_in_this_method": false}, "notes_on_the_results": {"notes": ["Holes, whose edge lies at Γ: 7.16 mₑ in the ab plane and 77 along c, with a harmonic mean of 10.3. Their density-of-states mass, that of one band with both spins which would hold as many carriers as all their valleys do, is 7.69 mₑ. At the edge's own wavevector, the next band of its spin lies 0.18 eV lower. Among the states within 0.1 eV of the edge, that vertical distance falls to about 0.02 eV. The other spin's edge lies about 0.07 eV lower.", "The gap of these bands, 0.52 eV, is well under HSE06's, 1.66, so their edges may be other states than the real ones, or have other shapes.", "The remaining notes are on the crystal's structure and ground state.", "The magnetic order is undecided, since the lowest states are too close to rank with confidence.", "Without a U, the gap in r²SCAN of a compound with moments on an open d shell can be several times too narrow."], "on_the_method": {"known_error": "We have no test on magnets or on bands as narrow as its electrons' and holes', whose masses depend strongly on the functional, and whose real carriers often hop as small polarons."}}, "run_times": {"this_property": ["r²SCAN single point with band energies, 5 runs (14 atoms, 192 k-points, spin-polarised): from 14 s (bands at 14 k-points) to 60 s (bands at 320 k-points) on 16 vCPUs (AMD EPYC), summing to 3.1 min.", "BoltzTraP2, band interpolation and Boltzmann transport (14 atoms, 17 bands, 314 irreducible k-points): 14 s on 4 vCPUs (AMD EPYC).", "Together these used 50 vCPU-minutes."]}}